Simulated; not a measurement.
{"formula": "Na2PaPuSe4", "space_group": "P2/m", "property": "electric field gradients and quadrupole couplings", "method": {"name": "r²SCAN+rVV10", "program": "dft", "known_error": "In our tests on 74 crystals, none a known magnet or with a U, 83 quadrupole couplings lay typically 10% from the measured ones, but small ones can be far off, and in four salts with nearly degenerate d orbitals Fe's Mössbauer splittings were mostly 1.6 to 3 times too large."}, "notes": ["The gradients are for atoms at rest. Vzz is the tensor's principal value of largest size. A coupling is the size of eQVzz/h, for the isotope's tabulated quadrupole moment Q (Stone, IAEA, INDC(NDS)-0833, 2021). A site's number counts its element's sites in the structure's order.", "Spin–orbit coupling is left out, which can move the gradients at and beside Pa and Pu. In our tests it moved some heavy elements' by next to nothing, and Bi's in Bi₂Se₃ by over half.", "The gradients are those of the magnetic state, whose order, uneven filling of the orbitals or slight distortion can give a site a gradient or an asymmetry that the structure's symmetry forbids. Where it makes a site's atoms differ, the largest is given. An NQR line leaves out the hyperfine field of that order, which would split it.", "The remaining notes are on the crystal's structure and ground state.", "Few compounds of Pa have been made, so a missing competing phase is likelier than usual.", "A partly filled 5f shell has several states in r²SCAN, and a calculation can end in one that is up to 0.1 eV per atom above the lowest, with another gap and another ranking of the magnetic orders.", "The ground state's moments on protactinium and plutonium are the spins alone, without the orbital moments that spin–orbit coupling brings. The real moments on protactinium and plutonium, and their order, may be quite different, or they may vanish.", "r²SCAN puts the filled 5f levels of protactinium and plutonium too high and the empty ones too low, which can close a gap, and then makes its magnetic order unreliable.", "r²SCAN+rVV10 can give a metal moments that are too large, or that the real one lacks, and can choose the wrong order."], "caution": "Some of these results are doubtful; see the notes after them.", "structure": {"cell": {"a": 7.23, "b": 4.156, "c": 7.342, "beta": 108.96}, "sites": [["Na", "1a", 0, 0, 0], ["Na", "1e", 0.5, 0.5, 0], ["Pa", "1f", 0, 0.5, 0.5], ["Pu", "1g", 0.5, 0, 0.5], ["Se", "2m", 0.2414, 0, 0.7396], ["Se", "2n", 0.2467, 0.5, 0.2593]], "relaxed_in": "r²SCAN+rVV10", "starting_structure": "a calculated one from the Alexandria database"}, "values": {"sites": {"Na1": {"Vzz_1e21_V_per_m2": 0.1, "asymmetry": 1.0, "isotope": "23Na", "quadrupole_coupling_size_MHz": 0.247, "highest_NQR_line_MHz": 0.143}, "Na2": {"Vzz_1e21_V_per_m2": -0.08, "asymmetry": 0.99, "isotope": "23Na", "quadrupole_coupling_size_MHz": 0.21, "highest_NQR_line_MHz": 0.121}, "Pa": {"Vzz_1e21_V_per_m2": null}, "Pu": {"Vzz_1e21_V_per_m2": null}, "Se1": {"Vzz_1e21_V_per_m2": -0.38, "asymmetry": 0.01}, "Se2": {"Vzz_1e21_V_per_m2": -0.27, "asymmetry": 0.36}}}, "ground_state": {"method": "r²SCAN+rVV10", "program": "dft", "energy_above_hull_meV_per_atom": 24, "magnetic_order": "ferromagnetic", "kind_of_order_is_decided_in_this_method": false}, "notes_on_the_results": {"notes": ["In 10²¹ V/m², Vzz comes out as −6.32 (asymmetry 0.41) at Pa and −12.1 (asymmetry 0.77) at Pu. That isn't given as a value, since the f shell may be partly filled, and this calculation can't be relied on for which of its orbitals are filled.", "At Se1 and Se2, a coarser mesh of k-points may change the gradient by up to a quarter, or by 0.04 × 10²¹ V/m² where it is small.", "Where the asymmetry is near 1, Vzz's sign and axis say little.", "The remaining notes are on the crystal's structure and ground state.", "The magnetic order is undecided, since the lowest states are too close to rank with confidence."]}, "run_times": {"this_property": ["r²SCAN+rVV10 single point with electric field gradients, 2 runs (8 atoms, spin-polarised): 2.8 min (972 k-points) and 5.9 min (1,936 k-points) on 16 vCPUs (Intel Xeon)."]}}